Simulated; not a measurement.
{"formula": "PtO2", "space_group": "R-3m", "property": "refractive index and optical absorption", "method": {"name": "r²SCAN+rVV10 by independent particles, moved to HSE06's gap, without excitons, local fields, phonons or spin–orbit coupling", "program": "dft", "known_error": "In our tests on 54 crystals with direct gaps over 1.2 eV, it missed the refractive index measured below the gap by 3% on average, while Abbe numbers were about a quarter too high, and absorption near the edge was often only half the measured."}, "notes": ["Local fields would lower the index and the absorption most for light polarised perpendicular to its layers. In our tests on four layered semiconductors, that index less the one within the layers was 0.2 to 0.6 too high, so a large birefringence may be half the real one, and a small one many times too small or of the wrong sign. If p, d or f levels of Pt form a band edge, spin–orbit coupling mixes them, which can brighten a weak or forbidden transition, though not one that parity forbids.", "If this gap lies between the filled and the empty d levels of Pt, excitations within that shell can absorb light far below it.", "The onsets share the error of HSE06's gap. We have no test on such crystals, and in our tests on nine compounds of Pd, Pt or Ir without moments, none an oxide, fluoride or chloride, HSE06 missed the measured gap by 0.3 eV on average, either way.", "Coordinates of k are in the reciprocal axes of the conventional cell.", "The remaining notes are on the crystal's structure and ground state.", "In our tests on compounds of Rh, Ir, Pd, Pt or Au with oxygen or a halogen, the gap in r²SCAN+rVV10 was typically 30 to 50% narrower than HSE06's, which may itself be too wide."], "structure": {"cell": {"a": 3.116, "c": 12.64}, "sites": [["Pt", "3a", 0, 0, 0], ["O", "6c", 0, 0, 0.2592]], "relaxed_in": "r²SCAN+rVV10", "starting_structure": "a calculated one from the Alexandria database"}, "values": {"refractive_index_at_long_wavelengths": 2.59, "electronic_permittivity": 6.73, "refractive_index_at_589_nm": 2.73, "refractive_index_at_589_nm_by_polarisation": {"across c": 2.94, "along c": 2.24}, "birefringence_at_long_wavelengths": 0.621, "birefringence_at_589_nm": 0.703, "abbe_number": 16, "onset_of_direct_absorption_at_1_per_μm_eV": 3.63, "onset_above_band_gap_eV": 0.65, "onset_of_direct_absorption_at_10_per_μm_eV": 3.93, "direct_absorption_at_589_nm_per_μm": 0, "efficiency_of_an_ideal_solar_cell_0.5_μm_thick_by_direct_absorption_percent": 0.6}, "ground_state": {"method": "r²SCAN+rVV10", "program": "dft", "energy_above_hull_meV_per_atom": 78, "magnetic_order": "none"}, "notes_on_the_results": {"notes": ["Every transition is moved up by 1.34 eV, which makes the least direct gap 3.62 eV, as in HSE06. The band gap in HSE06 is 2.98 eV, and without phonons nothing is absorbed between the two.", "The transition across r²SCAN+rVV10's least direct gap, at a point near k = (0.26, 0, 0.83), is weak: its Kane energy 2|p|²/m is 0.25 eV, as a mean over polarisations (0.23 across c and 0.28 along c). The first transition at that point whose mean Kane energy is 1 eV or more lies 2.50 eV higher.", "The polarisations' onsets lie close together: their spread, from where one reaches 1 per μm to where all do, is 0.01 eV.", "Up to 11 eV, the mean ε₂, smoothed by 0.1 eV, has 5 peaks, of which the lowest in energy and the most prominent are 8.8 at 4.3 eV, 8.8 at 5.0 eV, 15 at 6.2 eV and 7.4 at 9.0 eV.", "Sunlight (AM1.5G) offers 2.0 mA/cm² above the band gap of 2.98 eV, of which a film 500 nm thick on a mirror, with no reflection at its front, absorbs 0.2 by direct transitions. With only the radiative loss of a perfect absorber with that gap, a film's efficiency would be 0.6%. With so indirect a gap a real film also absorbs with a phonon's help, as silicon does, and could be far more efficient.", "The remaining notes are on the crystal's structure and ground state.", "The crystal's relaxation began in space group P-1 with 3 atoms in the primitive cell, and ended within 0.03 Å of the higher symmetry of space group R-3m.", "The crystal lies 78 meV per atom above another structure of this formula, a measured one (COD 1530633) in space group Pnnm."]}, "run_times": {"this_property": ["HSE06 single point with band energies (3 atoms, 256 k-points, bands at 7 k-points): 8 s on 16 vCPUs (AMD EPYC).", "r²SCAN+rVV10 single point with independent-particle optics (3 atoms, 486 k-points, 29 bands, k·p interpolation between the k-points): 24 s on 4 vCPUs (Intel Xeon).", "r²SCAN+rVV10 single point with independent-particle optics (3 atoms, 486 k-points, 1 k-point for the optics, 10 empty bands): 8 s on 4 vCPUs (Intel Xeon).", "Together these used 4.3 vCPU-minutes."]}}